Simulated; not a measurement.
{"formula": "Ac6CrSi2S14", "space_group": "P1", "property": "relaxed structure and formation energy", "method": {"name": "r²SCAN+rVV10", "program": "dft", "known_error": "On compounds with a large volume per atom in our tests, it missed measured formation enthalpies by 0.06 eV per atom and volumes by 1.7% on average."}, "notes": ["A learned potential took the relaxation's first steps, and DFT finished it. No distortion of lower symmetry was looked for, except any that an order of spins or orbitals brings, so the crystal may be unstable against one.", "The values with spin–orbit coupling rest on a further run, with no atom moved and the spins started along c. All the others leave it out.", "The hull is built from a list of measured and predicted phases of these elements, in the same method. Most of those were relaxed by a learned potential and then loosely by DFT, which in a few left the potential's cell as it was.", "In our tests the cohesive energies of 22 transition metals missed by 0.4 eV per atom on average, and a compound carries its elements' errors in proportion.", "A label such as Ac1 counts that element's sites, in the structure's order.", "Actinium has no stable isotope, so this crystal is radioactive.", "Its gap is called direct or indirect in the zone of the magnetic cell, which is twice as large as the crystal's primitive cell and folds its bands.", "Without a U, the gap in r²SCAN+rVV10 of a compound with moments on an open d shell can be several times too narrow.", "r²SCAN+rVV10 can choose the wrong magnetic order, or give one to a crystal that really has none."], "caution": "Some of these results are doubtful; see the notes after them.", "structure": {"cell": {"a": 5.846, "b": 10.53, "c": 10.697, "alpha": 119.15, "beta": 90.5, "gamma": 90.1}, "sites": [["Cr", "1a", 0, 0, 0], ["Ac", "1a", 0.2567, 0.2395, 0.3655], ["Ac", "1a", 0.263, 0.6448, 0.879], ["Ac", "1a", 0.2658, 0.1183, 0.7669], ["Ac", "1a", 0.7492, 0.3563, 0.1224], ["Ac", "1a", 0.7517, 0.8847, 0.2373], ["Ac", "1a", 0.7565, 0.7595, 0.6368], ["Si", "1a", 0.3327, 0.6699, 0.3327], ["Si", "1a", 0.8433, 0.3315, 0.6703], ["S", "1a", 0.2283, 0.2306, 0.0808], ["S", "1a", 0.2288, 0.9243, 0.1535], ["S", "1a", 0.2481, 0.8277, 0.7424], ["S", "1a", 0.4655, 0.5979, 0.1229], ["S", "1a", 0.4684, 0.5253, 0.4007], ["S", "1a", 0.4678, 0.8829, 0.4699], ["S", "1a", 0.4836, 0.3343, 0.6719], ["S", "1a", 0.7496, 0.1754, 0.2604], ["S", "1a", 0.7697, 0.0737, 0.8465], ["S", "1a", 0.7708, 0.7703, 0.9244], ["S", "1a", 0.9732, 0.1183, 0.5339], ["S", "1a", 0.9737, 0.6665, 0.3303], ["S", "1a", 0.9758, 0.4745, 0.5995], ["S", "1a", 0.9776, 0.4047, 0.8807]], "relaxed_in": "r²SCAN+rVV10", "before_relaxation": {"source": "a guess, made by putting other elements into another crystal's structure, and relaxing or resizing it with learned potentials", "space_group": "P3", "cell": {"a": 10.667, "c": 5.902}, "sites": [["Cr", "1a", 0, 0, 0], ["Ac", "3d", 0.1207, 0.3575, 0.2444], ["Ac", "3d", 0.3569, 0.2356, 0.7389], ["Si", "1b", "1/3", "2/3", 0.6637], ["Si", "1c", "2/3", "1/3", 0.1557], ["S", "1b", "1/3", "2/3", 0.0192], ["S", "1c", "2/3", "1/3", 0.5118], ["S", "3d", 0.08, 0.238, 0.7645], ["S", "3d", 0.1224, 0.5953, 0.5293], ["S", "3d", 0.2373, 0.1591, 0.2352], ["S", "3d", 0.5281, 0.1219, 0.0229]]}}, "values": {"formation_energy_eV_per_atom": -2.025, "energy_above_hull_meV_per_atom": 0, "cohesive_energy_eV_per_atom": 5.48, "band_gap_eV": 0.9, "gap_is_direct": false, "least_direct_gap_eV": 0.92, "density_g_per_cm3": 5.54, "volume_Å3_per_atom": 25.0, "magnetic_order": "antiferromagnetic", "kind_of_order_is_decided_in_this_method": true, "net_moment_μB_per_formula_unit": 0.0, "formation_energy_with_spin_orbit_eV_per_atom": -2.021, "band_gap_with_spin_orbit_eV": 0.9, "dimensions_of_bonding": 3, "is_polar": true, "nearest_neighbours_Å": {"Si–S": 2.1, "Cr–S": 2.51, "Ac–S": 2.92}, "neighbours": {"Cr": "6 S (4 at 2.51 to 2.52 and 2 at 2.86 to 2.89 Å) [CrS₆ octahedron, uneven bonds, angles 83 to 96°]", "Ac1, Ac2, Ac3, Ac4, Ac5 and Ac6": "8 S at 2.92 to 3.26 Å", "Si1 and Si2": "4 S at 2.10 to 2.14 Å [SiS₄ tetrahedron, angles 106 to 112°]", "S1, S2, S9 and S10": "1 Cr at 2.51 to 2.52 Å and 4 Ac at 2.96 to 3.26 Å", "S3 and S8": "1 Cr at 2.86 to 2.89 Å and 4 Ac at 2.92 to 3.15 Å", "S4, S5, S6, S7, S11, S12, S13 and S14": "1 Si at 2.10 to 2.14 Å and 3 Ac at 3.01 to 3.20 Å"}, "shortest_distances_of_other_pairs_Å": {"Cr–Ac": 3.62, "Ac–Si": 3.8}, "lowest_mixture_of_other_formulas": [{"formula": "Ac2SiS5", "space_group": "P2_1/c", "share_of_atoms": 0.632, "formation_energy_eV_per_atom": -1.977, "structure_is_by_analogy": true}, {"formula": "AcCrS3", "space_group": "Pnma", "share_of_atoms": 0.198, "formation_energy_eV_per_atom": -1.839, "structure_is_by_analogy": true}, {"formula": "Ac2S3", "space_group": "Pnma", "share_of_atoms": 0.158, "formation_energy_eV_per_atom": -2.557, "structure_is_by_analogy": true}, {"formula": "CrSi2", "space_group": "I4/mmm", "share_of_atoms": 0.012, "formation_energy_eV_per_atom": -0.301, "structure_is_from": "the Materials Project"}], "energy_above_that_mixture_meV_per_atom": -3}, "notes_on_the_results": {"notes": ["The crystal's relaxation began in space group P3 with 23 atoms in the primitive cell, and didn't keep that symmetry.", "Through its 6 S, Cr shares faces with 6 Ac, and corners with 6 Ac. Through its 8 S, each Ac shares faces with 1 Cr and 2 Ac, edges with 4 Ac and 1 Si, and corners with 1 Cr, 6 Ac and 2 Si. Through its 4 S, each Si shares edges with 3 Ac, and corners with 6 Ac.", "The formation energy is relative to antiferromagnetic bcc Cr, fcc Ac, diamond Si and orthorhombic S₈.", "The CrSi₂ in the mixture lies 21 meV per atom below a measured form, which is in space group P6_422 (COD 1532201).", "No other structure of this formula was found to lie lower.", "The starting structure's symmetry leaves electrons in a partly filled degenerate level, so strains that split it were tried too, and led to this state."]}, "run_times": {"relaxation_and_ground_state": ["The learned potential PET-OMat, first guess at the structure, which DFT may not use (23 atoms): 9 s on 4 vCPUs (Intel Xeon).", "r²SCAN+rVV10 single point, 24 runs (spin-polarised): from 38 s (23 atoms, 72 k-points, light settings) to 41 min (92 atoms, 24 k-points, light settings) on 16 vCPUs, summing to 76 min.", "r²SCAN+rVV10 relaxation, 2 runs (23 atoms, spin-polarised): 9.9 min (81 k-points, 8 steps) and 13 min (45 k-points, 12 steps) on 16 vCPUs (Intel Xeon).", "r²SCAN+rVV10 single point with band energies, 4 runs (46 atoms, spin-polarised): from 6.5 min (18 k-points, bands at 13 k-points) to 26 min (48 k-points, bands at 107 k-points) on 16 vCPUs (Intel Xeon), summing to 65 min.", "r²SCAN+rVV10+SOC single point with band energies (46 atoms, 18 k-points, bands at 13 k-points): 80 min on 16 vCPUs (Intel Xeon).", "Together these used 65 vCPU-hours."]}}